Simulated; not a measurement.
{"formula": "Rb2NaScBr6", "space_group": "Fm-3m", "property": "lattice thermal conductivity", "of": {"temperature_K": 300}, "method": {"name": "harmonic phonons by finite displacements in r²SCAN+rVV10", "program": "Our DFT code for the forces and phonopy 4.13 for the interpolation, with our own scripts for the force constants and sums", "known_error": "In our tests of r²SCAN, 11 of 136 crystals with a measured structure had an imaginary mode, and in 7 crystals whose lowest mode was at 20i to 73i cm⁻¹, VASP's lay within 9 cm⁻¹ of it."}, "notes": ["The remaining notes are on the crystal's structure and ground state.", "The gap of a halide in r²SCAN+rVV10 is typically 25 to 35% too narrow, by our tests."], "caution": "Some of these results are doubtful; see the notes after them.", "structure": {"cell": {"a": 10.878}, "sites": [["Rb", "8c", 0.25, 0.25, 0.25], ["Na", "4a", 0, 0, 0], ["Sc", "4b", 0.5, 0.5, 0.5], ["Br", "24e", 0.2585, 0, 0]], "relaxed_in": "r²SCAN+rVV10", "starting_structure": "a calculated one from the Materials Project"}, "values": {"conductivity_W_per_m_K": null}, "ground_state": {"method": "r²SCAN+rVV10", "program": "our DFT code", "energy_above_hull_meV_per_atom": 11, "magnetic_order": "none"}, "notes_on_the_results": {"notes": ["No conductivity was calculated, since the Boltzmann equation needs every phonon to be real.", "There are imaginary modes at 4 of the 6 wavevectors that were calculated. The lowest calculated mode is 31i cm⁻¹ at Γ. It has 100% of its kinetic energy on Br. Br moves furthest. So the crystal would distort at 0 K, unless zero-point motion prevents it. Heat can make such a structure stable, which harmonic phonons can't show.", "The remaining notes are on the crystal's structure and ground state.", "The crystal lies 11 meV per atom above another structure of this formula, one from OQMD in space group P2_1/c."]}, "run_times": {"this_property": ["Our DFT code, r²SCAN+rVV10 single point (10 atoms, 4×4×4 k-mesh): 8 s on 4 vCPUs (Intel Xeon).", "Our DFT code, r²SCAN+rVV10 single point, 24 runs: from 6 s (10 atoms, 4×4×4 k-mesh) to 53 s (40 atoms, 16 k-points) on 16 vCPUs (Intel Xeon), summing to 10 min.", "Our DFT code, r²SCAN DFPT permittivity and Born charges with their ground state (10 atoms, 3×3×3 k-mesh, further k-points of its own for the field's response): 20 s on 4 vCPUs (Intel Xeon).", "phonopy, phonon spectrum and thermal properties from given force constants (10 atoms): 2 s on 4 vCPUs (AMD EPYC).", "phonopy, phonon density of states from given force constants (10 atoms): 2 s on 4 vCPUs (AMD EPYC).", "Together these used 2.8 vCPU-hours."]}}